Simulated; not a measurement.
{"formula": "Mg4RhZn", "space_group": "I4/mcm", "property": "electric field gradients and quadrupole couplings", "method": {"name": "r²SCAN", "program": "dft", "known_error": "In our tests on 74 crystals, 83 quadrupole couplings of various elements lay typically 10% from the measured ones, and within 25% four times in five, though small ones can be far off."}, "notes": ["The gradients are for atoms at rest. Vzz is the tensor's principal value of largest size. A coupling is the size of eQVzz/h, for the isotope's tabulated quadrupole moment Q (Stone, IAEA, INDC(NDS)-0833, 2021)."], "caution": "Some of these results are doubtful; see the notes after them.", "structure": {"cell": {"a": 6.42, "c": 11.094}, "sites": [["Mg", "16l", 0.1751, 0.6751, 0.1369], ["Rh", "4a", 0, 0, 0.25], ["Zn", "4c", 0, 0, 0]], "relaxed_in": "r²SCAN", "starting_structure": "a calculated one from the Alexandria database"}, "values": {"sites": {"Mg": {"Vzz_1e21_V_per_m2": 1.98, "asymmetry": 0.98, "isotope": "25Mg", "quadrupole_coupling_size_MHz": 9.53, "highest_NQR_line_MHz": 2.53}, "Rh": {"Vzz_1e21_V_per_m2": -5.42, "asymmetry": 0.0}, "Zn": {"Vzz_1e21_V_per_m2": -7.95, "asymmetry": 0.0, "Vzz_axis": "along c (towards a neighbouring Rh)", "isotope": "67Zn", "quadrupole_coupling_size_MHz": 23.5, "highest_NQR_line_MHz": 7.04}}}, "ground_state": {"method": "r²SCAN", "program": "dft", "energy_above_hull_meV_per_atom": 62, "magnetic_order": "none"}, "notes_on_the_results": {"notes": ["At Mg and Rh, a coarser mesh of k-points may change the gradient by up to a quarter, or by 0.04 × 10²¹ V/m² where it is small.", "Where the asymmetry is near 1, Vzz's sign and axis say little."]}, "run_times": {"this_property": ["r²SCAN single point with electric field gradients (12 atoms, 800 k-points): 10 s on 16 vCPUs (AMD EPYC).", "r²SCAN single point with electric field gradients (12 atoms, 432 k-points): 22 s on 4 vCPUs (AMD EPYC).", "Together these used 4.1 vCPU-minutes."]}}